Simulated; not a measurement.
{"formula": "CaZrFe4Si4", "space_group": "P4/mmm", "property": "optical response and colour of a metal", "method": {"name": "r²SCAN", "program": "dft", "known_error": "In our tests on 21 metals, its reflectance near 633 nm missed the measured one by 4 percentage points in the median, but by 19 to 28 in copper, TiN and AuAl₂, and in an earlier test by 38 in VN."}, "notes": ["The spectrum is that of independent particles, without local fields or spin–orbit coupling. The free electrons' damping isn't calculated, but taken as 0.1 eV. The transitions between bands are smeared by 0.1 eV, and their lifetimes, which would smooth peaks and dips, are left out.", "A reflectance is a flat surface's at normal incidence, and the colour is that of its mirror reflection in daylight. They and ε are means over polarisations. The film is free-standing and has that mean ε, and the sunlight is AM1.5G. The sphere is far smaller than the wavelength, and a value for a range is a mean over photon energy.", "These are the figures of the magnetic order that is given, and can change much with that order. The plasma energy and colour can be far off if the moments are false.", "The lowest plasmon is taken as the first energy at which ε₁ rises through zero with an ε₂ under 2, or under 5 if that zero is sharp. The strongest peak of energy loss can lie far higher. Over 8 eV ε₁ often grazes zero, so the plasmon can be many eV wide, and another zero could have counted. Its energy hasn't been tested against measurement.", "The remaining notes are on the crystal's structure and ground state.", "r²SCAN puts the magnetic metals Cr, Fe and Co too low in energy beside many of their compounds, so one that has been made can seem unstable, most of all where that element is among its competing phases.", "r²SCAN can give a metal moments that are too large, or that the real one lacks, and can choose the wrong order."], "values": {"unscreened_plasma_energy_of_free_electrons_eV": 3.18, "least_unscreened_plasma_energy_over_polarisations_eV": 2.93, "polarisation_of_plasmon_and_onset": "across c", "lowest_plasmon_eV": 17.72, "interband_onset_eV": null, "reflectance_percent": {"450 nm": 43, "550 nm": 47, "633 nm": 51, "650 nm": 51}, "permittivity_at_633_nm": {"ε1": -0.22, "ε2": 16}, "interband_ε2": {"0.5 eV": 54, "0.75 eV": 42, "1 eV": 33, "1.25 eV": 28, "1.5 eV": 24, "2 eV": 16, "3 eV": 11, "5 eV": 8.7}, "plasmonic_quality_−ε1/ε2_at_633_nm": 0.01, "colour_CIELAB": {"L*": 74, "a*": 2, "b*": 6, "C*": 6}, "sunlight_absorbed_by_an_opaque_piece_percent": 46, "daylight_through_a_10_nm_film_percent": 31, "width_of_hyperbolic_range_eV": 0.0, "absorption_of_a_small_sphere_in_water_um2_per_um3": {"400 to 700 nm": 18, "700 to 1350 nm": 5.8}, "mean_interband_ε2_from_800_to_2500_nm": 35}, "structure": {"cell": {"a": 3.777, "c": 10.511}, "sites": [["Ca", "1a", 0, 0, 0], ["Zr", "1d", 0.5, 0.5, 0.5], ["Fe", "4i", 0, 0.5, 0.2553], ["Si", "2g", 0, 0, 0.3902], ["Si", "2h", 0.5, 0.5, 0.1169]], "relaxed_in": "r²SCAN", "starting_structure": "a calculated one, made by putting other elements into a structure from the Materials Project or the Crystallography Open Database and relaxing it with the learned potential PET-OMat"}, "ground_state": {"method": "r²SCAN", "program": "dft", "energy_above_hull_meV_per_atom": 32, "magnetic_order": "ferromagnetic"}, "notes_on_the_results": {"notes": ["The free electrons' plasma energy is 3.18 eV (3.3 across c and 2.9 along c). The plasmon is given for light polarised across c, where the crystal conducts best. That polarisation's ε₁ first rises through zero at 0.86 eV, but with an ε₂ of 32 that is too damped to count as a plasmon. The lowest zero that is sharp, or has little loss, is the plasmon at 17.72 eV.", "For light polarised across c, the ε₂ of the transitions between bands is already over 1 at 0.3 eV, the lowest energy that is looked at, so no onset is given. A clear window, in which it stays under 1 just above the plasmon, is looked for only where the plasmon lies under 5 eV.", "At 633 nm, by axis, ε is 0.85 + 17i across c and −2.4 + 14i along c.", "The absorption of a small sphere of it in water has no strong, clear peak between 0.5 and 5 eV, but rises to 52 μm² per μm³ by 5 eV. The sphere's plasmon needs ε₁ near −3.5 and a small ε₂.", "From 0.87 eV to 1.39 eV, ε₁ is negative for one polarisation and positive for another, and that is the widest of several such stretches. But to count as hyperbolic it has to be larger in size than ε₂ in both, and no such range is 0.05 eV wide. Within that stretch it comes nearest at 1.08 eV, where ε is 4.6 + 30i across c and −11 + 34i along c."]}, "run_times": {"this_property": ["r²SCAN single point with independent-particle optics (10 atoms, 588 k-points, 147-point k-mesh for the optics, 134 bands, k·p interpolation between the k-points, spin-polarised): 1.9 min on 4 vCPUs (AMD EPYC)."]}}